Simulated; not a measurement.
{"formula": "Bi12GeO20", "space_group": "I23", "property": "the elastic constants, and the bulk, shear and Young's moduli", "method": {"name": "small strains, starting from the crystal as relaxed in vdW-DF3-opt2", "program": "VASP 6.6.1", "run_in": "vdW-DF3-opt2", "as_run": ["VASP strained the relaxed crystal, in vdW-DF3-opt2."], "in_general": "The cell is strained slightly along each independent direction, its atoms are relaxed, and the elastic constants are read from the stresses, in the ground state's own method and magnetic order. The moduli are Hill's means for a dense polycrystal at 0 K. They say how a perfect crystal gives at first, and nothing of when it yields or breaks. Our DFT code, VASP or ABINIT gives the forces and stresses, and our own scripts fit the constants to them. Outside our DFT code they also relax the atoms, and they correct VASP's stress for its cutoff."}, "notes": ["VASP strained the relaxed crystal, in vdW-DF3-opt2."], "values": {"bulk_modulus_in_GPa": 61, "shear_modulus_in_GPa": 34, "Young's_modulus_in_GPa": 85}, "structure": {"cell": {"a": 10.174}, "sites": [["Bi", "24f", 0.0147, 0.1758, 0.6808], ["Ge", "2a", 0, 0, 0], ["O", "8c", 0.1013, 0.1013, 0.1013], ["O", "8c", 0.3041, 0.3041, 0.3041], ["O", "24f", 0.0118, 0.3674, 0.2455]], "relaxed_in": "vdW-DF3-opt2", "starting_structure": "a measured one from the Crystallography Open Database"}, "notes_on_the_results": {"notes": ["Elastic constants in GPa (atoms relaxed under strains of about 1%): C₁₁ = 125, C₁₂ = 28.5, C₄₄ = 26.6.", "A polycrystal, by Hill's mean: bulk modulus 60.6 GPa, shear modulus 33.8 GPa, Young's modulus 85.5 GPa, Poisson's ratio 0.26."]}, "run_times": {"this_calculation": ["The learned potential PET-OMat, finite-difference Hessian to precondition DFT's relaxation, 3 runs (33 atoms): 12 to 18 s each on 4 vCPUs (AMD EPYC), summing to 48 s.", "VASP, vdW-DF3-opt2 relaxation in a fixed cell for the elastic constants, 3 runs (33 atoms, 32 k-points): from 5.0 min (2 steps) to 18 min (4 steps) on 32 vCPUs (AMD EPYC), summing to 35 min.", "Together these used 19 vCPU-hours."]}}